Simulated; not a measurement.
{"formula": "Ca2Au3Al4Ge2", "space_group": "Cmmm", "property": "orbital make-up of the electronic states", "method": {"name": "r²SCAN, with Löwdin's projections of the states", "program": "our DFT code", "known_error": "In our tests on 61 crystals, our DFT code and VASP agreed within 0.05 eV on a centre and 1 point on a share nine times in ten, but another choice of orbitals often changes a share by 10 to 60% of itself, and typically moves a centre by 0.1 eV, or by 0.3 for an early metal's d and 0.7 for a metal's p."}, "notes": ["Our DFT code projects the states on free atoms' orbitals, made orthogonal by Löwdin's method, and our own script averages over energy, so counts and shares are approximate.", "A shell's centre is the mean energy of the middle 80% of its filled states, over all its element's atoms, and its marks are the means around their 10% and 90% points. Its count includes its share of the bonds, so a formally empty shell has one too.", "Energies are from the Fermi level, and states are counted down to −12 eV, or −17 for Al 3p, Ge 4s and Ge 4p. A shell may have gaps between its marks, so its centre is a mean and needn't be a level. Weight in a distant band can pull a mark far out, and the centre too.", "Densities of states are of both spins, and are converged to about 5%, except beside narrow peaks and in dips. Those at the Fermi level are averaged over about 0.1 eV, so beside a steep edge they take in its tail.", "The rest of the states lies in shells that aren't named, such as most elements' outer s, or in no orbital, as between the atoms. Most metals' empty p shells aren't projected on, so their neighbours' counts and shares take in part of that weight.", "The empty d shell of Ca is projected on for the shares, and not for the counts.", "The d shell of Ca is wide enough to take in part of the neighbours' states, so its weight at the Fermi level can be too high.", "These states are calculated without spin–orbit coupling, which would split Au 5d."], "values": {"filled_shells": {"Au 5d": {"electrons_per_atom": 9.6, "centre_eV": -5.92, "lower_mark_eV": -7.1, "upper_mark_eV": -4.7}, "Al 3p": {"electrons_per_atom": 2.4, "centre_eV": -3.69, "lower_mark_eV": -7.9, "upper_mark_eV": -0.6}, "Ge 4s": {"electrons_per_atom": 1.5, "centre_eV": -8.93, "lower_mark_eV": -11.3, "upper_mark_eV": -3.4}, "Ge 4p": {"electrons_per_atom": 3.3, "centre_eV": -3.09, "lower_mark_eV": -7.4, "upper_mark_eV": -0.8}}, "states_at_the_fermi_level_per_eV_per_atom": 0.3, "mean_states_per_eV_per_atom_in_ranges_from_the_fermi_level": {"−1.5 to 0 eV": 0.38, "−0.3 to 0 eV": 0.31, "0 to 0.3 eV": 0.3, "0 to 1.5 eV": 0.26}, "shares_at_the_fermi_level_percent": {"Al 3p": 38, "Ca 3d": 18, "Ge 4p": 18, "Au 5d": 6, "Ge 4s": 3, "the rest": 18}, "states_at_the_fermi_level_per_eV_per_atom_of_its_element": {"Ca 3d": 0.3, "Au 5d": 0.062, "Al 3p": 0.31, "Ge 4s": 0.043, "Ge 4p": 0.29}}, "structure": {"cell": {"a": 4.167, "b": 24.799, "c": 4.286}, "sites": [["Ca", "4i", 0, 0.1748, 0], ["Au", "2a", 0, 0, 0], ["Au", "4j", 0, 0.3796, 0.5], ["Al", "4i", 0, 0.4384, 0], ["Al", "4j", 0, 0.0598, 0.5], ["Ge", "4j", 0, 0.2779, 0.5]], "relaxed_in": "r²SCAN", "starting_structure": "a calculated one, made by putting other elements into a structure from the Materials Project or the Crystallography Open Database and relaxing it with the learned potential PET-OMat"}, "ground_state": {"method": "r²SCAN", "program": "our DFT code", "energy_above_hull_meV_per_atom": 0, "magnetic_order": "none"}, "notes_on_the_results": {"notes": ["Within 1.5 eV of the Fermi level the density of states, per eV and atom and averaged over about 0.1 eV, is highest (0.46) at −1.30 eV. Within 1.5 eV of the Fermi level it is lowest (0.17) at +1.25 eV."]}, "run_times": {"this_property": ["Our DFT code, r²SCAN single point with density of states, 2 runs (11 atoms, 648 k-points, 3,840-point k-mesh for the density of states): 54 to 62 s each on 16 vCPUs (AMD EPYC).", "Of these, the runs added for the analysis of the shells (methods run: r²SCAN) used 17 vCPU-minutes.", "Of these, the runs added for the analysis of the Fermi level (methods run: r²SCAN) used 14 vCPU-minutes.", "A calculation may also rest on runs that weren't added for it."]}}